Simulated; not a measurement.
{"formula": "BaCaCu2Ga2", "space_group": "P-3m1", "property": "Bader charges", "method": {"name": "r²SCAN, with Bader's analysis of the density", "program": "our DFT code", "known_error": "In our tests on over 100 crystals, our DFT code's and VASP's mean charges of an element differed by 0.01 e in the median, and by about 0.3 e at most, in perchlorates, where our DFT code's match a calculation with all the electrons."}, "notes": ["A Bader charge is not an oxidation state: in a salt it's usually smaller, and in an alloy it also counts how the atoms share the space.", "Our own script averages the atoms' charges, and gives any maximum of the density on a bond between two like atoms of a non-metal or metalloid to those atoms.", "Electrons between the atoms, as in an electride, count as an atom's unless the density has a maximum there."], "structure": {"cell": {"a": 4.409, "c": 8.255}, "sites": [["Ba", "1a", 0, 0, 0], ["Ca", "1b", 0, 0, 0.5], ["Cu", "2d", "1/3", "2/3", 0.302], ["Ga", "2d", "1/3", "2/3", 0.7036]], "relaxed_in": "r²SCAN", "starting_structure": "a calculated one from the Alexandria database"}, "values": {"mean_charges_e": {"Ba": 1.21, "Ca": 1.35, "Cu": -0.69, "Ga": -0.59}, "mean_basin_volumes_Å3": {"Ba": 29.7, "Ca": 13.2, "Cu": 22.6, "Ga": 25.5}}, "ground_state": {"method": "r²SCAN", "program": "our DFT code", "energy_above_hull_meV_per_atom": 79, "magnetic_order": "none"}, "run_times": {"this_property": ["Our DFT code, r²SCAN single point with Bader charges (6 atoms, 726 k-points): 23 s on 4 vCPUs (Intel Xeon)."]}}